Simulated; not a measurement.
{"formula": "Zr5CuIn3", "space_group": "P-62m", "property": "relaxed structure and formation energy", "method": {"name": "r²SCAN", "program": "dft", "known_error": "On alloys and other crystals with few anions or none in our tests, it missed measured formation enthalpies by 0.05 eV per atom and volumes by 1.5% on average. Its competing phases and elements may have used one too. Put on one zero, their energies agreed within 0.13 meV per atom in nine of ten, but about one magnetic run in fifty ended in another state."}, "notes": ["A learned potential took the relaxation's first steps, and DFT finished it. No distortion of lower symmetry was looked for, except any that an order of spins or orbitals brings, so the crystal may be unstable against one.", "The hull is built from a list of measured and predicted phases of these elements, in the same method. Most of those were relaxed by a learned potential and then loosely by DFT, which in a few left the potential's cell as it was.", "In our tests the cohesive energies of 22 transition metals missed by 0.4 eV per atom on average, and a compound carries its elements' errors in proportion.", "The states at the Fermi level are averaged over about 0.1 eV.", "A label such as Zr1 counts that element's sites, in the structure's order.", "The formation energy is relative to ω-Zr (lower in r²SCAN than its usual form), fcc Cu and tetragonal In."], "caution": "Some of these results are doubtful; see the notes after them.", "structure": {"cell": {"a": 8.688, "c": 5.911}, "sites": [["Zr", "3f", 0.257, 0, 0], ["Zr", "3g", 0.7291, 0, 0.5], ["Zr", "4h", "1/3", "2/3", 0.249], ["Cu", "2e", 0, 0, 0.2776], ["In", "3f", 0.6139, 0, 0], ["In", "3g", 0.38, 0, 0.5]], "relaxed_in": "r²SCAN", "before_relaxation": {"source": "a calculated one from the Materials Project", "space_group": "P6_3/mcm", "cell": {"a": 8.839, "c": 5.975}, "sites": [["Zr", "4d", "1/3", "2/3", 0], ["Zr", "6g", 0.2699, 0, 0.25], ["Cu", "2b", 0, 0, 0], ["In", "6g", 0.6219, 0, 0.25]]}}, "values": {"formation_energy_eV_per_atom": -0.333, "energy_above_hull_meV_per_atom": 36, "cohesive_energy_eV_per_atom": 4.73, "band_gap_eV": 0.0, "states_at_fermi_level_per_eV_per_atom": 0.82, "unenhanced_sommerfeld_coefficient_mJ_per_K2_per_mol_of_atoms": 1.93, "density_g_per_cm3": 7.43, "volume_Å3_per_atom": 21.47, "magnetic_order": "antiferromagnetic", "kind_of_order_is_decided_in_this_method": true, "net_moment_μB_per_formula_unit": 0.0, "dimensions_of_bonding": 3, "is_polar": false, "nearest_neighbours_Å": {"Cu–Cu": 2.63, "Zr–Cu": 2.7, "Zr–In": 2.94, "Zr–Zr": 2.94}, "neighbours": {"Zr1": "2 Cu at 2.77 Å, 5 In (2 at 2.96, 1 at 3.10 and 2 at 3.14 Å) and 8 Zr (4 at 3.59 and 4 at 3.74 Å)", "Zr2": "2 Cu at 2.70 Å, 5 In (2 at 2.94, 1 at 3.03 and 2 at 3.12 Å) and 8 Zr (4 at 3.53 and 4 at 3.74 Å)", "Zr3": "8 Zr (2 at 2.94 to 2.97 and 6 at 3.53 to 3.59 Å) and 6 In (3 at 3.07 and 3 at 3.10 Å)", "Cu": "1 Cu at 2.63 Å and 6 Zr (3 at 2.70 and 3 at 2.77 Å)", "In1": "9 Zr at 2.96 to 3.12 Å and 2 In at 3.59 Å", "In2": "9 Zr at 2.94 to 3.14 Å, 2 Cu at 3.55 Å and 2 In at 3.59 Å"}, "lowest_mixture_of_other_formulas": [{"formula": "Zr5In3", "space_group": "I4/mcm", "share_of_atoms": 0.667, "formation_energy_eV_per_atom": -0.375, "structure_is_by_analogy": true}, {"formula": "Zr2Cu2In", "space_group": "P4_2/mnm", "share_of_atoms": 0.278, "formation_energy_eV_per_atom": -0.344, "structure_is_from": "OQMD"}, {"formula": "ZrIn", "space_group": "P4/mmm", "share_of_atoms": 0.056, "formation_energy_eV_per_atom": -0.434, "structure_is_from": "the Materials Project"}], "energy_above_that_mixture_meV_per_atom": 36}, "notes_on_the_results": {"notes": ["The crystal's relaxation began in space group P6_3/mcm with 18 atoms in the primitive cell, and didn't keep that symmetry.", "Another structure of this formula, one from the Materials Project in space group P6_3/mcm, lies 1 meV per atom above the crystal, which counts as a tie, and has nearly the same volume.", "Only some starts reach its moments, and DFT often gives such a metal moments that the real one lacks, so this one's may not be real."]}, "run_times": {"relaxation_and_ground_state": ["r²SCAN single point, 8 runs (18 atoms): from 25 s (36 k-points, spin-polarised) to 54 s (96 k-points, spin-polarised, light settings) on 4 vCPUs, summing to 4.8 min.", "r²SCAN single point, 17 runs: from 11 s (18 atoms, 96 k-points, spin-polarised, light settings) to 99 s (36 atoms, 180 k-points, spin-polarised) on 16 vCPUs, summing to 11 min.", "r²SCAN relaxation, 3 runs (spin-polarised): from 28 s (18 atoms, 175 k-points, 5 steps) to 2.6 min (36 atoms, 100 k-points, 7 steps) on 16 vCPUs (AMD EPYC), summing to 3.5 min.", "r²SCAN single point with band energies (36 atoms, 180 k-points, bands at 48 k-points, spin-polarised): 2.3 min on 16 vCPUs (AMD EPYC).", "Together these used 4.7 vCPU-hours."]}}